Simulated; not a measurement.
{"material": "monolayer antimonene on TiN(100)", "family": "contacts to monolayer semiconductors", "design": {"channel": "antimonene", "contact": "TiN", "face": null}, "system": "monolayer antimonene on TiN(100)", "channel": "antimonene", "contact": "TiN", "contact_structure": "rock salt", "contact_face": "(100)", "method": "One unstrained sheet on a slab of the contact, relaxed in r²SCAN+rVV10 by our DFT code, with 0.1 eV of Gaussian smearing, from a structure that the learned potential PET-MAD had chosen and relaxed. The free sheet's HSE06 band edges, with spin–orbit shifts from r²SCAN in VASP, are placed by the electrostatic potential at the sheet's innermost atoms. The values are the cells' weighted mean.", "check_against_measurements": {"summary": "Against published spectra of 18 monolayers on clean conductors (such as those of Bruix et al.), hole barriers were 0.20 eV off (root mean square, and 0.64 at worst), and the change from one channel to another 0.13 eV off, while three monolayer transistors' electron barriers (Xing et al. and Liu et al.) were 0.16 to 0.63 eV under the calculated ones. The change from one contact to another is much less sure: in those spectra it was 0.23 eV off, no better than predicting no change (0.20), and in devices, mostly of thicker flakes that were calculated as one sheet, it was 0.34 eV off against 0.42, a gain that rests on one laboratory's series, with only 5 of 14 large calculated changes measured at half their size or more. One more measured contact gave no result, as its relaxation didn't settle. A later comparison, with one spectrum each of MoSSe, WSSe, PtTe₂, phosphorene, arsenene and PbI₂ (such as that of Sakano et al.), was worse: their hole barriers were 0.38 eV off (0.73 for phosphorene), and a change of channel 0.41 eV, against 0.73 for predicting none. Beyond those, only the dichalcogenides of Mo and W, PtSe₂, InSe and GaSe were compared. The other properties, the metallic compounds and most of the other contacts weren't.", "properties": {"electron barrier": {"bar": "missed, with an error of 0.23 eV in a change of contact in spectra, against 0.20 for predicting no change, though it met the bar in devices and, over all the spectra, for a change of channel", "least_change_taken_as_resolved": "0.45 eV"}, "hole barrier": {"bar": "missed, with an error of 0.23 eV in a change of contact in spectra, against 0.20 for predicting no change, though it met the bar in devices and, over all the spectra, for a change of channel", "least_change_taken_as_resolved": "0.45 eV"}}, "failed": {"a barrier's change between two contacts, against spectra": "an error in a change of 0.23 eV, against a bar of 0.40 and 0.20 for predicting no change, though it beat that against devices"}}, "limits": "This is an ideal, clean and static contact to an undoped sheet, unlike a metal that is evaporated straight onto one. The free sheet's edges are moved rigidly, which leaves out the contact's screening of the gap and the mixing of their states. Barriers read from transistors can be far lower. Only pure Fe, Co and Ni have spin, and no charge density wave is looked for, though a contact's free top layer can relax into one. The sheet can shift one thin slab's work function by up to about 0.3 eV.", "caution": "Some of these results are doubtful; see the notes after them.", "definitions": "The electron barrier is the sheet's conduction edge less the Fermi level, and the hole barrier the Fermi level less its valence edge. The spacing is between the two facing planes of atoms. The work of separation parts the two without letting either relax.", "free_sheet": {"structure": "buckled honeycomb", "lattice_A": [4.071, 4.071], "ionisation_energy_eV": 4.9, "electron_affinity_eV": 3.431}, "values": {"electron_barrier_eV": 0.272, "hole_barrier_eV": 1.197, "work_function_of_slab_underside_eV": 2.822, "vacuum_level_change_on_adding_sheet_eV": 0.92, "rigid_work_of_separation_J_per_m2": 0.609, "spacing_between_outer_planes_A": 3.09}, "cells": [{"contact_thickness": "5 planes", "contact_strains": [0.0013, -0.0365], "area_A2": 43.05, "weight": 0.5, "values": {"electron_barrier_eV": 0.27, "hole_barrier_eV": 1.199, "work_function_of_slab_underside_eV": 2.815, "vacuum_level_change_on_adding_sheet_eV": 0.927, "rigid_work_of_separation_J_per_m2": 0.628, "spacing_between_outer_planes_A": 3.069}, "largest_force_eV_per_A": 0.011, "structure_from_learned_potential": {"cell_A": [[4.071, 0.0, 0.0], [-2.035, 10.576, 0.0], [0.0, 0.0, 27.545]], "symbols": ["Sb", "Sb", "Sb", "Sb", "Sb", "Sb", "Ti", "Ti", "Ti", "Ti", "Ti", "N", "N", "N", "N", "N", "Ti", "Ti", "Ti", "Ti", "Ti", "N", "N", "N", "N", "N", "Ti", "Ti", "Ti", "Ti", "Ti", "N", "N", "N", "N", "N", "Ti", "Ti", "Ti", "Ti", "Ti", "N", "N", "N", "N", "N", "Ti", "Ti", "Ti", "Ti", "Ti", "N", "N", "N", "N", "N"], "positions_A": [[0.523, 7.714, 18.89], [2.554, 8.876, 20.545], [2.513, 11.099, 18.748], [4.576, 12.361, 20.326], [0.891, 14.786, 18.813], [2.894, 15.91, 20.498], [2.033, 2.115, 15.514], [0.013, 0.005, 15.568], [2.033, 6.346, 15.52], [-0.015, 4.229, 15.537], [0.011, 8.453, 15.548], [2.052, 0.003, 15.678], [2.049, 8.461, 15.686], [2.017, 4.232, 15.653], [-0.001, 2.129, 15.677], [-0.003, 6.339, 15.675], [0.0, 2.115, 13.495], [2.035, 0.0, 13.495], [0.0, 6.346, 13.495], [2.035, 4.23, 13.495], [2.035, 8.461, 13.495], [0.0, 0.0, 13.5], [0.0, 8.461, 13.5], [0.0, 4.23, 13.5], [2.035, 2.115, 13.5], [2.035, 6.346, 13.5], [2.035, 2.115, 11.365], [0.0, 0.0, 11.365], [2.035, 6.346, 11.365], [0.0, 4.23, 11.365], [0.0, 8.461, 11.365], [2.035, 0.0, 11.357], [2.035, 8.461, 11.357], [2.035, 4.23, 11.357], [0.0, 2.115, 11.357], [0.0, 6.346, 11.357], [0.0, 2.115, 9.226], [2.035, 0.0, 9.226], [0.0, 6.346, 9.226], [2.035, 4.23, 9.226], [2.035, 8.461, 9.226], [0.0, 0.0, 9.226], [0.0, 8.461, 9.226], [0.0, 4.23, 9.226], [2.035, 2.115, 9.226], [2.035, 6.346, 9.226], [2.035, 2.115, 7.209], [0.0, 0.0, 7.209], [2.035, 6.346, 7.209], [0.0, 4.23, 7.209], [0.0, 8.461, 7.209], [2.035, 0.0, 7.0], [2.035, 8.461, 7.0], [2.035, 4.23, 7.0], [0.0, 2.115, 7.0], [0.0, 6.346, 7.0]]}, "structure_after_dft": {"cell_A": [[4.071, 0.0, 0.0], [-2.035, 10.576, 0.0], [0.0, 0.0, 27.545]], "symbols": ["Sb", "Sb", "Sb", "Sb", "Sb", "Sb", "Ti", "Ti", "Ti", "Ti", "Ti", "N", "N", "N", "N", "N", "Ti", "Ti", "Ti", "Ti", "Ti", "N", "N", "N", "N", "N", "Ti", "Ti", "Ti", "Ti", "Ti", "N", "N", "N", "N", "N", "Ti", "Ti", "Ti", "Ti", "Ti", "N", "N", "N", "N", "N", "Ti", "Ti", "Ti", "Ti", "Ti", "N", "N", "N", "N", "N"], "positions_A": [[0.519, 7.72, 18.761], [2.551, 8.877, 20.413], [2.506, 11.079, 18.63], [4.566, 12.358, 20.16], [0.828, 14.79, 18.643], [2.842, 15.902, 20.313], [2.034, 2.119, 15.532], [0.015, 0.005, 15.589], [2.035, 6.348, 15.542], [-0.021, 4.235, 15.562], [0.014, 8.446, 15.578], [2.051, 0.003, 15.66], [2.052, 8.46, 15.67], [2.012, 4.23, 15.63], [-0.006, 2.126, 15.669], [-0.0, 6.336, 15.662], [0.0, 2.115, 13.514], [2.035, 0.0, 13.514], [0.0, 6.346, 13.514], [2.035, 4.23, 13.514], [2.035, 8.461, 13.514], [0.0, 0.0, 13.511], [0.0, 8.461, 13.511], [0.0, 4.23, 13.511], [2.035, 2.115, 13.511], [2.035, 6.346, 13.511], [2.035, 2.115, 11.368], [0.0, 0.0, 11.368], [2.035, 6.346, 11.368], [0.0, 4.23, 11.368], [0.0, 8.461, 11.368], [2.035, 0.0, 11.382], [2.035, 8.461, 11.382], [2.035, 4.23, 11.382], [0.0, 2.115, 11.382], [0.0, 6.346, 11.382], [0.0, 2.115, 9.258], [2.035, 0.0, 9.258], [0.0, 6.346, 9.258], [2.035, 4.23, 9.258], [2.035, 8.461, 9.258], [0.0, 0.0, 9.25], [0.0, 8.461, 9.25], [0.0, 4.23, 9.25], [2.035, 2.115, 9.25], [2.035, 6.346, 9.25], [2.035, 2.115, 7.24], [0.0, 0.0, 7.24], [2.035, 6.346, 7.24], [0.0, 4.23, 7.24], [0.0, 8.461, 7.24], [2.035, 0.0, 7.055], [2.035, 8.461, 7.055], [2.035, 4.23, 7.055], [0.0, 2.115, 7.055], [0.0, 6.346, 7.055]]}}, {"contact_thickness": "6 planes", "contact_strains": [0.0013, -0.0365], "area_A2": 43.05, "weight": 0.5, "values": {"electron_barrier_eV": 0.274, "hole_barrier_eV": 1.196, "work_function_of_slab_underside_eV": 2.829, "vacuum_level_change_on_adding_sheet_eV": 0.913, "rigid_work_of_separation_J_per_m2": 0.591, "spacing_between_outer_planes_A": 3.112}, "largest_force_eV_per_A": 0.014, "structure_from_learned_potential": {"cell_A": [[4.071, 0.0, 0.0], [-2.035, 10.576, 0.0], [0.0, 0.0, 29.696]], "symbols": ["Sb", "Sb", "Sb", "Sb", "Sb", "Sb", "Ti", "Ti", "Ti", "Ti", "Ti", "N", "N", "N", "N", "N", "Ti", "Ti", "Ti", "Ti", "Ti", "N", "N", "N", "N", "N", "Ti", "Ti", "Ti", "Ti", "Ti", "N", "N", "N", "N", "N", "Ti", "Ti", "Ti", "Ti", "Ti", "N", "N", "N", "N", "N", "Ti", "Ti", "Ti", "Ti", "Ti", "N", "N", "N", "N", "N", "Ti", "Ti", "Ti", "Ti", "Ti", "N", "N", "N", "N", "N"], "positions_A": [[0.538, 7.713, 21.042], [2.569, 8.876, 22.696], [2.527, 11.099, 20.901], [4.59, 12.362, 22.478], [0.903, 14.784, 20.963], [2.905, 15.907, 22.648], [2.033, 2.116, 17.662], [0.013, 0.005, 17.714], [2.033, 6.345, 17.668], [-0.015, 4.23, 17.684], [0.012, 8.452, 17.695], [2.052, 0.003, 17.826], [2.049, 8.462, 17.834], [2.016, 4.233, 17.802], [-0.001, 2.129, 17.826], [-0.003, 6.339, 17.824], [0.0, 2.115, 15.63], [2.035, 0.0, 15.63], [0.0, 6.346, 15.63], [2.035, 4.23, 15.63], [2.035, 8.461, 15.63], [0.0, 0.0, 15.661], [0.0, 8.461, 15.661], [0.0, 4.23, 15.661], [2.035, 2.115, 15.661], [2.035, 6.346, 15.661], [2.035, 2.115, 13.553], [0.0, 0.0, 13.553], [2.035, 6.346, 13.553], [0.0, 4.23, 13.553], [0.0, 8.461, 13.553], [2.035, 0.0, 13.475], [2.035, 8.461, 13.475], [2.035, 4.23, 13.475], [0.0, 2.115, 13.475], [0.0, 6.346, 13.475], [0.0, 2.115, 11.322], [2.035, 0.0, 11.322], [0.0, 6.346, 11.322], [2.035, 4.23, 11.322], [2.035, 8.461, 11.322], [0.0, 0.0, 11.389], [0.0, 8.461, 11.389], [0.0, 4.23, 11.389], [2.035, 2.115, 11.389], [2.035, 6.346, 11.389], [2.035, 2.115, 9.239], [0.0, 0.0, 9.239], [2.035, 6.346, 9.239], [0.0, 4.23, 9.239], [0.0, 8.461, 9.239], [2.035, 0.0, 9.213], [2.035, 8.461, 9.213], [2.035, 4.23, 9.213], [0.0, 2.115, 9.213], [0.0, 6.346, 9.213], [0.0, 2.115, 7.209], [2.035, 0.0, 7.209], [0.0, 6.346, 7.209], [2.035, 4.23, 7.209], [2.035, 8.461, 7.209], [0.0, 0.0, 7.0], [0.0, 8.461, 7.0], [0.0, 4.23, 7.0], [2.035, 2.115, 7.0], [2.035, 6.346, 7.0]]}, "structure_after_dft": {"cell_A": [[4.071, 0.0, 0.0], [-2.035, 10.576, 0.0], [0.0, 0.0, 29.696]], "symbols": ["Sb", "Sb", "Sb", "Sb", "Sb", "Sb", "Ti", "Ti", "Ti", "Ti", "Ti", "N", "N", "N", "N", "N", "Ti", "Ti", "Ti", "Ti", "Ti", "N", "N", "N", "N", "N", "Ti", "Ti", "Ti", "Ti", "Ti", "N", "N", "N", "N", "N", "Ti", "Ti", "Ti", "Ti", "Ti", "N", "N", "N", "N", "N", "Ti", "Ti", "Ti", "Ti", "Ti", "N", "N", "N", "N", "N", "Ti", "Ti", "Ti", "Ti", "Ti", "N", "N", "N", "N", "N"], "positions_A": [[0.536, 7.704, 20.9], [2.567, 8.864, 22.544], [2.535, 11.09, 20.787], [4.595, 12.352, 22.336], [0.811, 14.769, 20.808], [2.826, 15.896, 22.472], [2.033, 2.119, 17.639], [0.014, 0.006, 17.69], [2.034, 6.347, 17.647], [-0.017, 4.233, 17.666], [0.013, 8.449, 17.679], [2.05, 0.001, 17.772], [2.05, 8.462, 17.785], [2.014, 4.231, 17.745], [-0.005, 2.126, 17.791], [-0.001, 6.335, 17.781], [0.0, 2.115, 15.612], [2.035, 0.0, 15.612], [0.0, 6.346, 15.612], [2.035, 4.23, 15.612], [2.035, 8.461, 15.612], [0.0, 0.0, 15.65], [0.0, 8.461, 15.65], [0.0, 4.23, 15.65], [2.035, 2.115, 15.65], [2.035, 6.346, 15.65], [2.035, 2.115, 13.539], [0.0, 0.0, 13.539], [2.035, 6.346, 13.539], [0.0, 4.23, 13.539], [0.0, 8.461, 13.539], [2.035, 0.0, 13.475], [2.035, 8.461, 13.475], [2.035, 4.23, 13.475], [0.0, 2.115, 13.475], [0.0, 6.346, 13.475], [0.0, 2.115, 11.337], [2.035, 0.0, 11.337], [0.0, 6.346, 11.337], [2.035, 4.23, 11.337], [2.035, 8.461, 11.337], [0.0, 0.0, 11.406], [0.0, 8.461, 11.406], [0.0, 4.23, 11.406], [2.035, 2.115, 11.406], [2.035, 6.346, 11.406], [2.035, 2.115, 9.28], [0.0, 0.0, 9.28], [2.035, 6.346, 9.28], [0.0, 4.23, 9.28], [0.0, 8.461, 9.28], [2.035, 0.0, 9.234], [2.035, 8.461, 9.234], [2.035, 4.23, 9.234], [0.0, 2.115, 9.234], [0.0, 6.346, 9.234], [0.0, 2.115, 7.248], [2.035, 0.0, 7.248], [0.0, 6.346, 7.248], [2.035, 4.23, 7.248], [2.035, 8.461, 7.248], [0.0, 0.0, 7.059], [0.0, 8.461, 7.059], [0.0, 4.23, 7.059], [2.035, 2.115, 7.059], [2.035, 6.346, 7.059]]}}], "notes_on_the_results": {"notes": ["some of the sheet's atoms lie about a bond's length from the contact's, so mixed states may lie in its gap"]}, "run_times": ["starting structure from the learned potential PET-MAD, 2 runs (56 to 66 atoms): 44 to 45 s each on 16 vCPUs (AMD EPYC).", "r²SCAN+rVV10 relaxation in our DFT code, 2 runs (56 to 66 atoms): 191 to 308 s each on 16 vCPUs (AMD EPYC, Intel Xeon).", "r²SCAN+rVV10 single point in our DFT code, 2 runs (56 to 66 atoms): 108 to 121 s each on 16 vCPUs (AMD EPYC).", "r²SCAN+rVV10 single points on the whole and its two parts in our DFT code, 2 runs (56 to 66 atoms): 103 to 112 s each on 16 vCPUs (AMD EPYC)."]}